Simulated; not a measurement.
{"formula": "Ag2BeSnS4", "space_group": "I-42m", "property": "Mössbauer parameters", "of": {"nucleus": "119Sn"}, "method": {"name": "r²SCAN", "program": "dft", "known_error": "In our tests its isomer shifts missed 27 measured ones by 0.12 mm/s on average, and its splittings were typically a quarter off, and too large for tin(II)."}, "notes": ["The parameters are for atoms at rest. Velocities are for the γ ray of 23.87 keV. The splitting has the sign of eQVzz, for the excited level's tabulated quadrupole moment Q of −132 mb (Stone, IAEA, INDC(NDS)-0833, 2021).", "The isomer shift is against CaSnO₃ or SnO₂, from the density at the nucleus by a straight line that is fitted to the measured shifts of 27 sites. How well it ranks similar crystals hasn't been tested.", "Spin–orbit coupling is left out, which can move the gradients at and beside Sn. In our tests it moved some heavy elements' by next to nothing, and Bi's in Bi₂Se₃ by over half.", "The remaining notes are on the crystal's structure and ground state.", "r²SCAN puts Cu's and Ag's filled d levels too high, so such a compound's gap is typically 0.6 to 1.1 eV too narrow, and can close."], "structure": {"cell": {"a": 5.25, "c": 12.269}, "sites": [["Ag", "4d", 0, 0.5, 0.25], ["Be", "2a", 0, 0, 0], ["Sn", "2b", 0, 0, 0.5], ["S", "8i", 0.2258, 0.2258, 0.108]], "relaxed_in": "r²SCAN", "starting_structure": "a calculated one, made by putting other elements into a structure from the Materials Project or the Crystallography Open Database and relaxing it with the learned potential PET-OMat"}, "values": {"sites": {"Sn": {"isomer_shift_mm_per_s": 1.43, "quadrupole_splitting_mm_per_s": -0.47, "Vzz_1e21_V_per_m2": 5.68, "asymmetry": 0, "Vzz_axis": "along c"}}}, "ground_state": {"method": "r²SCAN", "program": "dft", "energy_above_hull_meV_per_atom": 36, "magnetic_order": "none"}, "notes_on_the_results": {"notes": ["By Löwdin's projections, Sn's valence shell holds 1.19 s and 1.91 p electrons, of which the p orbital along the axis of Vzz holds 0.62 electrons, and the two across it 0.65 each on average. These counts move charge from anions to cations, so they compare only between sites with like neighbours, and to about 0.03 electron. In our tests an imbalance of under 0.2 electron followed the gradient poorly. In a few test crystals an s electron was worth about +3.6 mm/s of shift, and a p electron −0.4."]}, "run_times": {"this_property": ["r²SCAN single point with electric field gradients (8 atoms, 243 k-points): 6 s on 4 vCPUs (AMD EPYC).", "r²SCAN single point (8 atoms, 243 k-points): 12 s on 4 vCPUs (Intel Xeon).", "Together these used 72 vCPU-seconds."]}}